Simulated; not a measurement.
{"formula": "ErSI", "space_group": "Pmmn", "property": "effective masses", "method": {"name": "r²SCAN+rVV10 without spin–orbit coupling or phonons, as the bare bands' conductivity masses, averaged over each edge's carriers at 300 K", "program": "Our DFT code and BoltzTraP2 26.3.1", "known_error": "We have no test with 4f electrons in the core, and in our tests against HSE06 with spin–orbit coupling, r²SCAN's mean masses were 8% off for the electrons of 12 semiconductors and 13% off for the holes of nine, which were mostly too light."}, "notes": ["The layers lie in the ab plane.", "A carrier's mass is the harmonic mean over directions.", "The distance to the next band is the least at one k-point, among the states within 0.1 eV of the edge.", "Spin–orbit coupling on its heavy atoms can change the masses markedly.", "Real 4f levels, which are left out, can lie within the gap, and then take the place of a band edge.", "The remaining notes are on the crystal's structure and ground state.", "Er is calculated as trivalent, with its 4f electrons held in the core, so their moment and levels are left out. Its PAW file is pslibrary's, regenerated with an added f projector that was set by agreement with VASP.", "The gap in r²SCAN+rVV10 is usually too narrow, but the 4f levels that are left out, above all Pr's and Tb's, can really lie inside a wide gap, and make the real one narrower still.", "With spin–orbit coupling a gap in r²SCAN+rVV10 is usually too narrow, so it needn't be nearer the real one than the gap without.", "The ground state's values with spin–orbit coupling are our DFT code's without it, plus the changes that VASP finds in r²SCAN, since our DFT code can't add it with our PAW files that hold 4f electrons in the core."], "caution": "The crystal's structure or ground state is in some doubt; see the notes after the results.", "values": {"electron_mass_mₑ": 0.85, "electron_masses_by_direction_mₑ": {"along a": 0.46, "along b": 1.2, "along c": 1.9}, "electron_mass_within_layers_mₑ": 0.67, "electron_density_of_states_mass_mₑ": 1.1, "effective_density_of_conduction_states_at_300_K_per_cm3": 3e+19, "conduction_bottom_at": "Γ", "distance_to_the_next_conduction_band_eV": 0.21, "hole_mass_mₑ": 0.82, "hole_masses_by_direction_mₑ": {"along a": 0.62, "along c": 0.82, "along b": 1.2}, "hole_mass_within_layers_mₑ": 0.83, "hole_density_of_states_mass_mₑ": 1.6, "effective_density_of_valence_states_at_300_K_per_cm3": 4.9e+19, "valence_top_at": "Γ", "distance_to_the_next_valence_band_eV": 0.0}, "structure": {"origin_choice": 2, "cell": {"a": 4.11, "b": 5.286, "c": 9.118}, "sites": [["Er", "2a", 0.25, 0.25, 0.12], ["S", "2b", 0.25, 0.75, 0.073], ["I", "2b", 0.25, 0.75, 0.6405]], "relaxed_in": "r²SCAN+rVV10", "starting_structure": "a calculated one, made by putting other elements into a structure from the Materials Project or the Crystallography Open Database and relaxing it with the learned potential PET-OMat"}, "ground_state": {"method": "r²SCAN+rVV10", "program": "our DFT code", "energy_above_hull_meV_per_atom": 0, "magnetic_order_without_4f_moments": "none"}, "notes_on_the_results": {"notes": ["The remaining notes are on the crystal's structure and ground state.", "Learned potentials relaxed some other structures of this formula and put them higher, and DFT didn't calculate them, so one may still be lower.", "The ground state's band edges weren't searched for again with spin–orbit coupling, so its gap with that may be too wide."]}, "run_times": {"this_property": ["Our DFT code, r²SCAN+rVV10 single point with band energies (6 atoms, 48 k-points, bands at 60 k-points): 13 s on 4 vCPUs (Intel Xeon).", "Our DFT code, r²SCAN+rVV10 single point with band energies, 5 runs (6 atoms, 48 k-points): from 3 s (bands at 209 k-points) to 16 s (bands at 255 k-points) on 16 vCPUs, summing to 42 s.", "BoltzTraP2, band interpolation and Boltzmann transport (6 atoms, 6 bands, 764 irreducible k-points): 39 s on 4 vCPUs (AMD EPYC).", "Together these used 15 vCPU-minutes."]}}